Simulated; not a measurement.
{"formula": "InHfS2", "space_group": "R3m", "property": "electric field gradients and quadrupole couplings", "method": {"name": "r²SCAN", "program": "dft", "known_error": "In our tests on 74 crystals, 83 quadrupole couplings of various elements lay typically 10% from the measured ones, and within 25% four times in five, though small ones can be far off."}, "notes": ["The gradients are for atoms at rest. Vzz is the tensor's principal value of largest size. A coupling is the size of eQVzz/h, for the isotope's tabulated quadrupole moment Q (Stone, IAEA, INDC(NDS)-0833, 2021). A site's number counts its element's sites in the structure's order.", "Spin–orbit coupling is left out, which can move the gradients at and beside In and Hf. In our tests it moved some heavy elements' by next to nothing, and Bi's in Bi₂Se₃ by over half."], "caution": "Some of these results are doubtful; see the notes after them.", "structure": {"cell": {"a": 3.557, "c": 25.935}, "sites": [["In", "3a", 0, 0, 0], ["Hf", "3a", 0, 0, 0.1639], ["S", "3a", 0, 0, 0.5551], ["S", "3a", 0, 0, 0.7725]], "relaxed_in": "r²SCAN", "starting_structure": "a calculated one from the Alexandria database"}, "values": {"sites": {"In": {"Vzz_1e21_V_per_m2": 16.9, "asymmetry": 0.0, "Vzz_axis": "along c", "isotope": "115In", "quadrupole_coupling_size_MHz": 315, "highest_NQR_line_MHz": 52.5}, "Hf": {"Vzz_1e21_V_per_m2": -5.2, "asymmetry": 0.0, "isotope": "177Hf", "quadrupole_coupling_size_MHz": 423, "highest_NQR_line_MHz": 90.7}, "S1": {"Vzz_1e21_V_per_m2": 1.21, "asymmetry": 0.0, "isotope": "33S", "quadrupole_coupling_size_MHz": 2.04, "highest_NQR_line_MHz": 1.02}, "S2": {"Vzz_1e21_V_per_m2": 1.42, "asymmetry": 0.0, "isotope": "33S", "quadrupole_coupling_size_MHz": 2.39, "highest_NQR_line_MHz": 1.19}}}, "ground_state": {"method": "r²SCAN", "program": "dft", "energy_above_hull_meV_per_atom": 70, "magnetic_order": "none"}, "notes_on_the_results": {"notes": ["By Löwdin's projections, In's p orbital along the axis of Vzz holds 0.24 electrons, and the two across it 0.51 each on average. These counts move charge from anions to cations, so they compare only between sites with like neighbours, and to about 0.03 electron. In our tests such counts followed large changes of a gradient, but not always those of about 10%.", "At Hf, S1 and S2, a coarser mesh of k-points may change the gradient by up to a quarter, or by 0.04 × 10²¹ V/m² where it is small."]}, "run_times": {"this_property": ["r²SCAN single point with electric field gradients, 2 runs (4 atoms): 11 s (5,488 k-points) and 44 s (12,250 k-points) on 16 vCPUs (Intel Xeon).", "r²SCAN single point (4 atoms, 2,700 k-points): 43 s on 4 vCPUs (Intel Xeon).", "Together these used 18 vCPU-minutes."]}}